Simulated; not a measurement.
{"material": "amorphous SiO₂/largely crystalline HfO₂ with an oxide layer of 75% Ti and 25% Sn", "family": "dipole layers between amorphous silica and largely crystalline hafnia", "design": {"dopant": "Sn", "codopant": "Ti", "share": 75}, "added_cations_1e14_per_cm2": {"Sn": 1.81, "Ti": 5.44}, "method": "Learned potentials made this structure. NEP89 quenched the two films, and PET-MAD relaxed them, and then, with every mass set to 25 u, melted the middle of the stack at 5000 K, held it at 3200 K for 4.5 ps, cooled it to 1400 K in 9 ps and then to 100 K, and relaxed it. r²SCAN at 500 eV (PAW, Γ point, dipole correction) then relaxed it for up to 12 steps, towards 0.12 eV/Å. Atoms tagged 0 stayed where the potentials put them, and those tagged 2 moved as one body. The undoped stacks' and crystalline oxides' values were calculated beforehand in the DFT code, with the same PAW files. A threshold shift is the vacuum step of a blank, which is the same stack with a layer of HfO₂, less this stack's.", "check_against_measurements": "This method missed its check: for six elements, differences between mean shifts were 0.32 V off, where 0.25 was allowed and predicting no change gives 0.44. That supports a large change's direction, and not its size. The other quantities are unchecked. No measured shift was compared for Sn. Measured with Ti alone, in other stacks: about +0.25 V for 1 nm of its oxide (Maeng et al., Applied Physics Letters 96, 082905, 2010).", "limits": "There is no silicon channel, gate metal or fixed charge, and the layer was put at the interface by hand. The potentials have no explicit long-range electrostatics. PET-MAD's energies favour large dipoles more than r²SCAN's do, so it probably exaggerates differences between layers. The slab's free faces can set its gap. The melt's height is fixed by an assumed volume for each oxide, which the added thickness mostly repeats.", "note": "This is one small glass. Its step scatters from glass to glass by 0.6 to 1.2 V, depending on the layer, so only the mean of many is a prediction. A state's shares are as the DFT code divides it among the atoms, and another division would give other shares.", "zero_of_the_shifts": "The blank only adds HfO₂ to HfO₂, which should shift nothing, yet its vacuum step lies 0.26 ± 0.05 V from that of the stack with no layer, for an unknown cause. So the zero of these shifts is unsure by about that much, and those from the blank were mostly more negative than the measured ones. This layer's mean shift is negative from the blank and positive from the stack with no layer, so the calculation doesn't show which way it moves a threshold.", "threshold_shift_of_all_cells_V": {"mean": -0.15, "standard_error": 0.065, "cells": 123, "mean_from_the_stack_with_no_layer": 0.126}, "r2SCAN": {"vacuum_step_hafnia_less_silica_eV": -1.309, "slab_gap_eV": 1.553, "highest_filled_state_shares": {"O": 0.95, "Si": 0.0, "Hf": 0.05, "Ti": 0.0, "Sn": 0.0}, "lowest_empty_state_shares": {"O": 0.5, "Si": 0.01, "Hf": 0.03, "Ti": 0.07, "Sn": 0.39}, "threshold_shift_V": -0.532, "largest_force_left_eV_per_angstrom": 0.061, "dopants": {"Sn": {"effective_coordination_number": 4.6, "oxygen_bond_angstrom": 2.025, "share_of_its_oxygens_on_Si": 0.56, "share_of_its_oxygens_on_Hf": 0.33}, "Ti": {"effective_coordination_number": 4.62, "oxygen_bond_angstrom": 1.882, "share_of_its_oxygens_on_Si": 0.2, "share_of_its_oxygens_on_Hf": 0.84}}, "Si_O_Si_bridges": 41, "oxygens_on_one_Si": 14, "O_O_bonds": 0}, "structure_from_the_learned_potentials": {"cell_angstrom": [10.5, 10.5, 29.0], "elements": "O Si O Si O O Si Si O Si O Si O O O O Si O O O O Si Si O O O Si O O O O O Si O O O O Si O O O O Si O O Si Si Si O O O Si O O Si O O O O O O Si Si O O O O O Si Si Si Si O Hf O O Hf O O O Hf Hf O O O Hf O Hf O Hf O O Hf O O O O Hf O O O O O Hf Hf O O Hf Hf O O Hf Hf O Hf O O Hf O O O O O O O O Hf O Hf O Hf O O O O O O Hf O O O Hf Hf Hf O O O O Ti Ti Ti O O Sn O O Ti O O Ti O O Sn O O O O Ti", "tags": "001110000111110001010111100110010101011101101011111100110110000000000011112222222112121111212222121111112121222222222121111222211122121211112111111111111111111111111111", "positions_angstrom": [[10.264, 2.8, 5.336], [2.263, 7.018, 6.881], [1.97, 7.773, 13.12], [7.389, 0.592, 12.039], [3.955, 6.906, 10.782], [3.798, 2.827, 8.126], [10.419, 5.594, 7.376], [8.931, 3.667, 5.845], [3.517, 6.931, 5.878], [4.935, 9.802, 12.352], [5.051, 1.558, 9.929], [3.909, 2.688, 9.729], [6.415, 5.998, 12.194], [4.927, 9.561, 10.72], [2.628, 7.058, 8.461], [5.298, 7.05, 7.702], [6.586, 6.3, 8.294], [8.086, 10.04, 13.044], [7.691, 7.498, 8.359], [8.69, 6.772, 10.617], [1.378, 5.684, 6.698], [7.009, 5.688, 16.103], [2.573, 0.632, 13.815], [8.951, 2.454, 9.711], [0.591, 0.435, 10.833], [4.754, 1.205, 6.184], [3.985, 2.627, 6.521], [7.245, 0.172, 10.445], [4.975, 10.141, 17.662], [5.816, 10.239, 8.155], [1.142, 0.468, 5.967], [3.451, 10.09, 12.93], [9.658, 3.0, 8.406], [2.474, 2.175, 10.311], [2.437, 2.69, 5.973], [1.879, 1.685, 12.837], [10.167, 6.987, 8.153], [7.525, 5.723, 11.063], [4.269, 4.104, 10.32], [5.819, 0.681, 12.52], [7.506, 3.908, 5.059], [1.943, 8.722, 10.389], [5.754, 0.113, 9.763], [3.308, 9.922, 7.277], [8.38, 4.4, 11.425], [5.055, 7.336, 6.114], [0.698, 9.621, 9.895], [9.073, 7.554, 9.252], [6.584, 5.577, 9.727], [8.239, 1.946, 12.16], [9.728, 8.918, 9.816], [1.579, 6.262, 12.541], [1.452, 8.335, 6.373], [1.031, 9.946, 8.373], [2.544, 7.23, 10.096], [0.158, 2.965, 11.513], [5.306, 8.948, 5.891], [1.423, 6.304, 10.911], [5.482, 4.324, 18.771], [5.923, 6.235, 5.249], [10.247, 4.506, 8.559], [1.723, 9.815, 6.951], [6.281, 4.722, 5.82], [6.855, 5.044, 7.309], [4.933, 3.802, 5.892], [8.547, 2.899, 7.228], [9.44, 5.187, 6.155], [0.447, 2.175, 7.821], [0.943, 2.064, 6.252], [4.836, 10.209, 6.849], [1.294, 1.814, 11.341], [9.061, 2.974, 11.247], [7.568, 5.312, 20.224], [4.921, 8.185, 16.758], [0.635, 6.35, 23.878], [0.63, 8.792, 23.939], [9.384, 2.404, 23.516], [2.38, 6.399, 21.919], [4.13, 6.349, 23.876], [2.382, 1.152, 21.935], [2.381, 7.645, 23.508], [2.272, 10.057, 19.473], [0.73, 5.32, 20.242], [9.381, 9.124, 22.126], [9.277, 10.468, 17.869], [5.884, 2.404, 23.517], [4.132, 9.898, 20.353], [7.419, 3.574, 18.628], [8.302, 2.604, 20.035], [8.326, 8.702, 17.533], [5.878, 6.403, 21.918], [3.497, 1.476, 14.878], [0.634, 4.986, 22.401], [2.382, 3.87, 22.12], [7.632, 8.792, 23.941], [0.632, 3.548, 23.936], [5.868, 1.958, 19.137], [9.381, 7.648, 23.509], [8.987, 8.085, 15.787], [8.475, 5.43, 15.441], [9.409, 7.658, 18.796], [7.208, 5.729, 17.733], [7.667, 10.29, 20.202], [5.083, 3.021, 14.798], [4.132, 10.238, 22.417], [0.536, 10.396, 20.322], [9.384, 6.4, 21.922], [9.416, 5.977, 19.703], [7.633, 10.24, 22.419], [5.883, 3.874, 22.122], [7.633, 1.106, 23.894], [2.382, 2.402, 23.517], [0.632, 10.238, 22.418], [9.386, 3.87, 22.118], [7.635, 4.986, 22.398], [0.635, 1.105, 23.894], [4.13, 8.79, 23.937], [9.327, 0.98, 19.807], [4.133, 1.104, 23.893], [7.13, 9.849, 16.006], [4.138, 5.62, 20.359], [6.423, 7.213, 15.728], [1.476, 5.621, 17.69], [5.883, 9.128, 22.13], [7.635, 3.549, 23.932], [5.882, 1.156, 21.935], [5.881, 7.646, 23.508], [6.669, 1.917, 14.697], [5.793, 6.243, 19.406], [1.854, 10.461, 17.39], [4.132, 4.986, 22.4], [2.381, 9.124, 22.126], [6.496, 8.283, 18.498], [9.383, 1.151, 21.936], [2.123, 8.128, 19.284], [7.63, 6.351, 23.872], [7.791, 2.3, 17.187], [0.275, 1.123, 16.812], [4.359, 2.482, 16.828], [9.494, 4.444, 18.398], [4.131, 3.547, 23.933], [5.791, 0.052, 19.507], [7.419, 8.618, 14.22], [2.458, 6.206, 19.44], [3.72, 9.534, 15.761], [2.622, 3.809, 18.933], [0.317, 5.737, 13.421], [9.492, 1.093, 15.315], [4.202, 2.895, 18.584], [2.205, 8.411, 14.783], [9.67, 6.598, 14.652], [2.855, 5.351, 12.951], [1.506, 10.246, 14.673], [2.35, 5.485, 15.67], [0.959, 7.254, 15.458], [1.001, 3.004, 16.555], [3.605, 0.622, 16.786], [3.355, 1.229, 18.747], [0.191, 2.025, 18.674], [0.837, 3.839, 18.14], [5.908, 4.592, 15.722], [3.55, 7.192, 15.533], [4.554, 5.291, 11.857], [5.642, 8.676, 13.274], [8.623, 7.29, 13.412], [4.93, 3.745, 13.077], [4.272, 6.898, 18.156], [7.783, 1.13, 15.817]]}, "structure_after_r2SCAN": {"cell_angstrom": [10.5, 10.5, 29.0], "elements": "O Si O Si O O Si Si O Si O Si O O O O Si O O O O Si Si O O O Si O O O O O Si O O O O Si O O O O Si O O Si Si Si O O O Si O O Si O O O O O O Si Si O O O O O Si Si Si Si O Hf O O Hf O O O Hf Hf O O O Hf O Hf O Hf O O Hf O O O O Hf O O O O O Hf Hf O O Hf Hf O O Hf Hf O Hf O O Hf O O O O O O O O Hf O Hf O Hf O O O O O O Hf O O O Hf Hf Hf O O O O Ti Ti Ti O O Sn O O Ti O O Ti O O Sn O O O O Ti", "tags": "001110000111110001010111100110010101011101101011111100110110000000000011112222222112121111212222121111112121222222222121111222211122121211112111111111111111111111111111", "positions_angstrom": [[10.264, 2.8, 5.336], [2.263, 7.018, 6.881], [2.076, 7.656, 13.044], [7.385, 0.526, 12.006], [3.95, 6.862, 10.86], [3.798, 2.827, 8.126], [10.419, 5.594, 7.376], [8.931, 3.667, 5.845], [3.517, 6.931, 5.878], [4.96, 9.675, 12.262], [5.015, 1.554, 9.967], [3.874, 2.678, 9.712], [6.555, 6.044, 12.213], [4.915, 9.515, 10.637], [2.628, 7.058, 8.461], [5.298, 7.05, 7.702], [6.586, 6.3, 8.294], [8.085, 9.914, 12.948], [7.691, 7.498, 8.359], [8.778, 6.71, 10.561], [1.378, 5.684, 6.698], [7.152, 5.43, 15.824], [2.723, 0.603, 13.665], [8.962, 2.425, 9.704], [0.625, 0.355, 10.862], [4.754, 1.205, 6.184], [3.985, 2.627, 6.521], [7.22, 0.153, 10.416], [5.249, 9.841, 17.453], [5.816, 10.239, 8.155], [1.142, 0.468, 5.967], [3.446, 9.917, 12.827], [9.658, 3.0, 8.406], [2.424, 2.15, 10.229], [2.437, 2.69, 5.973], [2.005, 1.673, 12.75], [10.167, 6.987, 8.153], [7.617, 5.698, 11.038], [4.16, 4.122, 10.305], [5.803, 0.575, 12.513], [7.506, 3.908, 5.059], [1.812, 8.548, 10.409], [5.734, 0.124, 9.734], [3.308, 9.922, 7.277], [8.412, 4.352, 11.427], [5.055, 7.336, 6.114], [0.674, 9.568, 9.876], [9.076, 7.564, 9.218], [6.581, 5.584, 9.756], [8.239, 1.874, 12.124], [9.675, 8.942, 9.792], [1.806, 6.126, 12.548], [1.452, 8.335, 6.373], [1.031, 9.946, 8.373], [2.55, 7.13, 10.094], [0.159, 2.894, 11.544], [5.306, 8.948, 5.891], [1.544, 6.055, 10.962], [5.873, 3.986, 18.434], [5.923, 6.235, 5.249], [10.247, 4.506, 8.559], [1.723, 9.815, 6.951], [6.281, 4.722, 5.82], [6.855, 5.044, 7.309], [4.933, 3.802, 5.892], [8.547, 2.899, 7.228], [9.44, 5.187, 6.155], [0.447, 2.175, 7.821], [0.943, 2.064, 6.252], [4.836, 10.209, 6.849], [1.299, 1.764, 11.294], [9.068, 2.91, 11.24], [7.95, 4.902, 19.86], [5.135, 7.896, 16.587], [1.019, 5.871, 23.504], [1.014, 8.313, 23.566], [9.768, 1.925, 23.143], [2.765, 5.92, 21.545], [4.514, 5.87, 23.502], [2.766, 0.672, 21.561], [2.765, 7.166, 23.134], [2.64, 9.671, 19.147], [1.108, 4.917, 19.785], [9.765, 8.645, 21.752], [9.673, 10.155, 17.519], [6.268, 1.925, 23.143], [4.494, 9.521, 20.001], [7.795, 3.213, 18.323], [8.678, 2.207, 19.697], [8.55, 8.473, 17.476], [6.262, 5.924, 21.544], [3.768, 1.323, 14.66], [1.018, 4.507, 22.027], [2.766, 3.39, 21.746], [8.017, 8.313, 23.567], [1.016, 3.069, 23.562], [6.222, 1.656, 18.836], [9.766, 7.168, 23.136], [9.035, 7.769, 15.699], [8.573, 5.211, 15.055], [9.701, 7.333, 18.539], [7.5, 5.474, 17.417], [8.086, 9.849, 19.728], [5.395, 2.726, 14.506], [4.516, 9.759, 22.043], [0.884, 9.941, 19.95], [9.768, 5.92, 21.548], [9.781, 5.614, 19.371], [8.017, 9.761, 22.046], [6.267, 3.395, 21.748], [8.017, 0.627, 23.52], [2.766, 1.922, 23.144], [1.016, 9.759, 22.044], [9.77, 3.391, 21.744], [8.019, 4.507, 22.025], [1.019, 0.626, 23.52], [4.514, 8.311, 23.564], [9.741, 0.613, 19.452], [4.517, 0.625, 23.519], [7.325, 9.576, 15.773], [4.503, 5.19, 20.015], [6.509, 6.932, 15.434], [1.776, 5.25, 17.092], [6.267, 8.649, 21.756], [8.02, 3.07, 23.558], [6.266, 0.676, 21.561], [6.265, 7.167, 23.134], [7.039, 1.757, 14.445], [6.167, 5.892, 19.127], [2.204, 10.116, 17.143], [4.516, 4.506, 22.027], [2.765, 8.645, 21.752], [6.704, 7.942, 18.271], [9.767, 0.672, 21.562], [2.528, 7.737, 18.893], [8.014, 5.872, 23.498], [8.211, 1.946, 16.894], [0.62, 0.737, 16.384], [4.796, 2.15, 16.569], [9.847, 4.108, 18.008], [4.515, 3.068, 23.56], [6.158, -0.214, 19.294], [7.479, 8.39, 14.022], [2.874, 5.798, 19.084], [4.012, 9.296, 15.492], [2.974, 3.599, 18.47], [0.753, 5.481, 13.699], [9.773, 0.749, 14.956], [4.572, 2.629, 18.296], [2.412, 8.443, 14.654], [9.758, 6.516, 14.569], [3.103, 5.291, 13.159], [1.677, 10.274, 14.623], [2.232, 5.634, 15.252], [1.088, 7.401, 15.385], [1.333, 2.633, 16.154], [3.951, 0.378, 16.593], [3.662, 0.984, 18.474], [0.612, 1.694, 18.337], [1.141, 3.402, 17.787], [6.046, 4.33, 15.485], [3.646, 6.988, 15.332], [4.75, 5.236, 11.792], [5.686, 8.528, 13.127], [8.939, 7.222, 13.218], [5.165, 3.609, 12.848], [4.599, 6.448, 17.839], [8.091, 0.814, 15.509]]}, "run_times": ["melt and quench of 2 cells with the learned potential PET-MAD, 64 runs (168 atoms): 2,200 to 5,316 s each on 4 vCPUs (AMD EPYC, Intel Xeon).", "r²SCAN relaxation, 128 runs (168 atoms): 105 to 1,274 s each on 16 vCPUs (AMD EPYC, Intel Xeon).", "HSE06 single point, 4 runs (168 atoms): 670 to 1,073 s each on 16 vCPUs (AMD EPYC, Intel Xeon)."]}